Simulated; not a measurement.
{"material": "amorphous Zr₅₃Hf₄₇ oxide", "nominal_atomic_percent": {"Hf": 15.67, "O": 66.67, "Zr": 17.67}, "how_its_cells_were_made": "The learned potential PET-MAD-S 1.6 cooled 6 melts of about 102 atoms (starting temperature 4300 to 4500 K) at 95 to 99 K/ps, with its pressure corrected to DFT's, to 45% of their starting temperature, and then to 300 K in a few ps. VASP, in r²SCAN+rVV10 without spin, then relaxed each glass's atoms and volume at 0 K. Springs kept the hot anions from pairing. So fast a quench leaves more disorder than a real glass has, and the composition may really crystallise or unmix.", "cell": "Number 1 of 6. One cell's values scatter about the glass's.", "atoms_in_the_cell": {"Hf": 16, "O": 68, "Zr": 18}, "structure": {"method": "A learned potential's quench, last relaxed in r²SCAN+rVV10 by our DFT code.", "cubic_cell_side_angstrom": 10.798, "positions_angstrom": {"Hf": [[5.66, 6.27, 9.61], [7.39, 0.4, 10.55], [9.09, 8.84, 4.42], [10.37, 6.65, 1.72], [0.32, 10.62, 8.44], [4.86, 9.36, 10.2], [10.44, 0.31, 1.15], [7.51, 3.48, 9.89], [2.58, 10.36, 6.42], [8.85, 8.12, 10.06], [2.89, 7.51, 8.05], [4.67, 6.86, 5.23], [7.42, 4.91, 6.87], [2.84, 4.26, 3.94], [2.99, 0.64, 2.91], [6.81, 8.51, 7.44]], "O": [[2.21, 0.64, 8.41], [10.2, 1.96, 2.54], [1.91, 2.14, 3.74], [5.58, 7.61, 0.37], [3.61, 5.88, 9.34], [9.67, 1.13, 8.28], [9.64, 10.23, 2.93], [6.97, 9.58, 9.3], [6.47, 3.83, 2.57], [3.58, 1.38, 1.08], [3.47, 4.52, 2.03], [0.91, 7.88, 2.56], [0.69, 5.04, 1.21], [0.7, 10.34, 10.35], [2.56, 6.18, 4.54], [9.65, 9.12, 8.42], [1.46, 4.19, 9.46], [7.0, 1.45, 4.2], [0.14, 8.22, 5.24], [9.19, 4.7, 2.39], [1.44, 10.5, 1.94], [6.48, 4.98, 0.27], [7.39, 7.08, 8.89], [3.79, 5.96, 6.88], [8.68, 3.63, 7.98], [9.53, 2.56, 5.3], [6.44, 2.23, 0.33], [4.66, 0.5, 9.43], [9.34, 4.29, 10.33], [4.32, 0.56, 6.22], [8.97, 1.75, 0.31], [1.26, 8.99, 7.58], [8.46, 6.95, 0.94], [2.91, 8.83, 9.63], [2.33, 10.15, 4.47], [6.32, 4.55, 8.61], [4.38, 2.45, 3.42], [5.64, 8.73, 5.81], [10.72, 7.89, 0.2], [3.85, 3.51, 10.56], [4.76, 4.88, 4.62], [3.74, 2.79, 8.22], [0.87, 0.65, 6.3], [6.17, 10.2, 0.93], [9.29, 6.9, 3.59], [7.16, 9.33, 3.68], [2.55, 6.97, 0.75], [8.5, 8.22, 6.26], [8.98, 10.76, 5.47], [9.46, 5.65, 6.49], [4.99, 8.04, 8.48], [3.77, 9.39, 1.2], [8.94, 9.96, 0.27], [1.26, 6.27, 7.7], [2.78, 3.42, 5.81], [4.78, 10.55, 3.4], [7.12, 1.71, 8.8], [4.0, 8.04, 3.62], [0.96, 2.09, 0.31], [0.65, 4.35, 4.26], [7.64, 4.56, 4.84], [0.69, 3.67, 7.13], [6.48, 2.92, 6.49], [6.2, 6.87, 3.15], [6.35, 6.51, 6.53], [9.84, 6.6, 8.93], [3.16, 8.34, 6.18], [6.79, 0.09, 6.9]], "Zr": [[5.96, 3.28, 4.43], [5.46, 8.71, 2.35], [9.61, 5.02, 4.51], [5.24, 1.54, 7.79], [8.35, 1.54, 6.97], [10.32, 3.33, 1.05], [10.43, 4.74, 8.52], [8.94, 1.14, 3.86], [1.99, 8.08, 4.2], [7.27, 5.66, 2.08], [10.39, 7.65, 7.19], [1.86, 8.82, 0.64], [6.01, 10.49, 4.94], [0.88, 2.49, 5.5], [2.76, 1.84, 10.01], [4.89, 2.99, 1.41], [2.56, 5.13, 0.26], [2.66, 4.43, 7.59]]}}, "density": {"method": "The volume that VASP's r²SCAN+rVV10 gave after the learned potential's quench.", "known_error": "It was 4% from the measured density (root mean square) in 45 oxide glasses and dense films.", "g_per_cm3": 7.37}, "thermal_conductivity": {"method": "Calculated by the harmonic theory of Allen and Feldman, in r²SCAN+rVV10 without spin, by our plane-wave PAW DFT code. That relaxed the cell's atoms again at its volume, to 0.003 eV/Å, and found its force constants by perturbation theory, at 500 eV and Γ. They were interpolated to 4×4×4 wavevectors, with the long-ranged forces of the Born charges. A mode's diffusivity sums its couplings to the others by the heat flux, and we gave that sum's delta function a Gaussian's standard deviation of 1.1 meV, which is four spacings of the lower half of the modes. The modes have Bose–Einstein statistics, and the structure is frozen at every temperature. Anharmonicity, the long free paths of sound waves, any electrons' heat and a film's interfaces are left out.", "known_error": "It usually reads low, and it failed its check on films. For about 55 bulk oxide glasses at room temperature, it gave a median 0.8 of the measured value, and 0.65 to 1.1 for eight in ten. About a quarter of those were measured as diffusivities, which we multiplied by our own heat capacities. For 19 oxide and nitride films the median was 0.8 too, but that range was 0.5 to 1.6, and it predicted the changes between one laboratory's films no better than assuming none. In–Zn and In–Ga–Zn oxides read 0.45 to 0.75, and no oxide of Hf or Zr could be checked. Other temperatures are nearly unchecked, and the cold values can be much lower still, as Si₃N₄'s was at 100 K.", "at_300_k_w_per_m_k": 0.951, "along_x_y_and_z_at_300_k_w_per_m_k": [0.942, 0.936, 0.975], "by_temperature_w_per_m_k": {"100 K": 0.448, "150 K": 0.639, "200 K": 0.78, "250 K": 0.88, "300 K": 0.951, "400 K": 1.04, "500 K": 1.09, "600 K": 1.12}}, "dielectric_response": {"method": "Perturbation theory in r²SCAN+rVV10 by our DFT code, on a shifted 2×2×2 mesh, with the ions' part from the harmonic modes at Γ. One soft mode can dominate that part in a cell.", "known_error": "These weren't themselves checked against measurements. In 356 oxide cells both constants were a median 2% above those of a method in VASP, whose static constant erred by about 25% against measured oxides. That one was 1.6 to 1.8 times too high for five of nine films with much La or Zr, and only 0.4 to 0.6 of the four highest measured constants, those of Nb₂O₅, SrTa₂O₆, LaLuO₃ and a bismuth borate.", "electronic_dielectric_constant": 4.61, "static_dielectric_constant": 22.2, "mean_born_charges_e": {"Hf": 5.1, "O": -2.58, "Zr": 5.21}}, "run_times": ["r²SCAN+rVV10 relaxation, perturbation theory with a field and Allen–Feldman sums in our DFT code (102 atoms): 696 s on 16 vCPUs (AMD EPYC)."]}